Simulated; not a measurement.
{"fragment": "PF2", "formula": "PF2", "face": "Pt(111)", "about": "Part of a network of reactions for the thermal atomic layer deposition of Pt on itself. The slab was cut from the crystal at rev-vdW-DF2's lattice (a = 3.954 Å), and is 6.8 Å thick, with its lowest 50% of atoms held. In rev-vdW-DF2's tests of this slab with Cl, CO and an adatom, a finer k-mesh than the energies' moved an energy of adsorption by up to 0.02 eV (1.5%), a wider cell (where the site was the same) by 0.03 eV (1.7%), and more held layers by 0.04 eV (2.7%), where the percentages are of those energies' mean size.", "method": "Plane-wave PAW DFT. rev-vdW-DF2 made the structures and vibrations, from starts that learned potentials proposed, and r²SCAN+rVV10, optB88-vdW and RPBE are single points on those structures. optB88-vdW is close kin to rev-vdW-DF2, so their agreement shows little, and RPBE has no dispersion, so it binds large fragments too weakly. A star marks what is adsorbed. Each fragment is alone in its cell on a clean face, where a film that grows is crowded and rough. Energies are electronic, with no zero-point energy unless they say so. The slab is Pt76, with its lowest 38 atoms held, in a cell of 1.29 nm² by 22.5 Å, with a dipole correction. Its k-mesh is 2×2 shifted for structures and 3×3 shifted for energies, which are extrapolated from a Gaussian smearing of 0.2 eV. Each energy had a search for lower electronic states. rev-vdW-DF2's also tested for a magnet, and the other methods have spin only where it found one. Free molecules and solids were relaxed in rev-vdW-DF2 too, in cells and meshes of their own, and each method has one cutoff for them and the slab. Atoms count as bonded within 1.22 times the sum of their covalent radii plus 0.1 Å, and hollows of different stacking aren't told apart. Wavenumbers are with the slab held still, so by the reduced mass the stretch of a bond to one of its atoms is too low, by up to about half where that atom is much the lighter.", "search": "The learned potential PET-MAD relaxed 112 starts, which were made by docking it at random sites. It then tried 64 changes to the lowest. Another learned potential relaxed 144 more starts. DFT relaxed 2 of the proposed structures.", "known_errors": ["Against 9 binding energies of H, O and small molecules on Ru, Rh and Ir, derived from measurements, the mean absolute error was 0.33 eV (29% of the mean size) in rev-vdW-DF2, 0.49 (43%) in r²SCAN+rVV10, 0.33 (29%) in optB88-vdW and 0.29 (25%) in RPBE. In rev-vdW-DF2, all of them were too strong. RPBE's error is mostly that of NH₃ and two alkanes, which it binds too weakly or not at all. In rev-vdW-DF2, 7 differences between them of over 0.2 eV (0.61 on average) were 25% off, and 100% had the right sign. So rev-vdW-DF2 missed our pass mark (0.2 eV and 25%, with differences under 50% off and 85% right in sign). Trends between faces are barely tested. No measured case had a halogen, a precursor or a large ligand, or was on Mo or a compound.", "A random 75 early fragments were searched again, about three times as hard and from another seed. In rev-vdW-DF2 that found a state over 0.1 eV lower (3% of a mean formation energy) in 6 of them, by at most 0.8 eV. The larger ones among them had had about 50 to 65 starts on PET-MAD, where later ones have 112."], "formation_energy_eV": {"reaction": "2 HF(g) + PH3(g) → PF2* + 2.5 H2(g)", "rev-vdW-DF2": -2.92, "r²SCAN+rVV10": -3.38, "optB88-vdW": -2.94, "RPBE": -2.04, "range": "1.34 eV, 48% of their mean size (0.46 eV without RPBE)", "signs": "agree"}, "in_rev-vdW-DF2": {"bonded": "P to 2 Pt", "bonds_to_the_slab_Å": {"P2–Pt(s)": [2.2, 2.2]}, "own_bonds_Å": {"F1–P2": 1.58, "P2–F3": 1.58}, "bader_charge_e": 0.34, "bader_charges_e": {"F1": -0.78, "P2": 1.91, "F3": -0.79}, "work_function_eV": {"clean": 5.95, "with_it": 5.91}, "d_band_centre_of_the_bonded_atoms_when_clean_eV": -2.18, "largest_move_of_a_slab_atom_Å": 0.19, "wavenumbers_cm-1": "61 123 135 170 240 374 425 797 827", "structure_Å": "F1 0.00 0.00 2.85; P2 -0.46 -1.07 1.77; F3 -0.93 -2.14 2.83; Pt(s) 0.95 -1.58 0.16; Pt(s) -1.80 -0.39 0.16"}, "run_times": ["a search for a fragment's poses with the learned potential PET-MAD (79 atoms): 520 s on 16 vCPUs (Intel Xeon).", "relaxations with a learned potential, and not DFT (79 atoms): 25 s on one shared H100.", "rev-vdW-DF2 relaxation of a slab, 3 runs (76 to 79 atoms): 73 to 250 s each on 16 vCPUs (AMD EPYC, Intel Xeon).", "rev-vdW-DF2 single point on a slab, with a search for lower electronic states, 3 runs (76 to 79 atoms): 46 to 483 s each on 16 vCPUs (AMD EPYC, Intel Xeon).", "r²SCAN+rVV10 single point on a slab, with a search for lower electronic states, 2 runs (76 to 79 atoms): 208 to 211 s each on 16 vCPUs (AMD EPYC).", "optB88-vdW single point on a slab, with a search for lower electronic states, 2 runs (76 to 79 atoms): 60 to 71 s each on 16 vCPUs (AMD EPYC).", "RPBE single point on a slab, with a search for lower electronic states, 2 runs (76 to 79 atoms): 73 to 78 s each on 16 vCPUs (AMD EPYC).", "rev-vdW-DF2 force constants of an adsorbate by finite differences in the DFT code (79 atoms): 345 s on 16 vCPUs (AMD EPYC)."]}